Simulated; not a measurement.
{"material": "amorphous Ta₅₁Al₃₁Zr₁₈ oxide", "nominal_atomic_percent": {"Al": 10.0, "O": 67.74, "Ta": 16.45, "Zr": 5.81}, "how_its_cells_were_made": "The learned potential PET-MAD-S 1.6 cooled 6 melts of about 99 atoms (starting temperature 3900 to 4400 K) at 87 to 97 K/ps, with its pressure corrected to DFT's, to 45% of their starting temperature, and then to 300 K in a few ps. VASP, in r²SCAN+rVV10 without spin, then relaxed each glass's atoms and volume at 0 K. Springs kept the hot anions from pairing. So fast a quench leaves more disorder than a real glass has, and the composition may really crystallise or unmix.", "cells": 6, "density": {"method": "The volume that VASP's r²SCAN+rVV10 gave after the learned potential's quench.", "known_error": "It was 4% from the measured density (root mean square) in 45 oxide glasses and dense films.", "g_per_cm3": 6.26}, "thermal_conductivity": {"method": "Calculated by the harmonic theory of Allen and Feldman, in r²SCAN+rVV10 without spin, by our plane-wave PAW DFT code. That relaxed each cell's atoms again at its volume, to 0.003 eV/Å, and found its force constants by perturbation theory, at 500 eV and Γ. They were interpolated to 4×4×4 wavevectors, with the long-ranged forces of the Born charges. A mode's diffusivity sums its couplings to the others by the heat flux, and we gave that sum's delta function a Gaussian's standard deviation of 1.2 to 1.3 meV, which is four spacings of the lower half of the modes. The modes have Bose–Einstein statistics, and the structure is frozen at every temperature. Anharmonicity, the long free paths of sound waves, any electrons' heat and a film's interfaces are left out.", "known_error": "It usually reads low, and it failed its check on films. For about 55 bulk oxide glasses at room temperature, it gave a median 0.8 of the measured value, and 0.65 to 1.1 for eight in ten. About a quarter of those were measured as diffusivities, which we multiplied by our own heat capacities. For 19 oxide and nitride films the median was 0.8 too, but that range was 0.5 to 1.6, and it predicted the changes between one laboratory's films no better than assuming none. In–Zn and In–Ga–Zn oxides read 0.45 to 0.75, and no oxide of Hf or Zr could be checked. Other temperatures are nearly unchecked, and the cold values can be much lower still, as Si₃N₄'s was at 100 K.", "numerical_tests": "In tests on three to fourteen oxide cells each, other k-points, a higher cutoff or HSE06 moved the value at 300 K by under 2%. Twice the atoms moved Al₂O₃'s by 2%, and SiO₂'s by −1 ± 8%. VASP's force constants, with our own sum, agreed within 3% in two cells.", "cautions": ["Some of these results are doubtful; see the notes after them."], "at_300_k_w_per_m_k": 0.757, "its_standard_error_over_the_cells": 0.02, "by_cell_at_300_k_w_per_m_k": {"1": 0.725, "2": 0.766, "3": 0.691, "4": 0.742, "5": 0.806, "6": 0.814}, "thermal_diffusivity_at_300_k_mm2_per_s": 0.329, "by_temperature_w_per_m_k": {"100 K": 0.361, "150 K": 0.506, "200 K": 0.615, "250 K": 0.696, "300 K": 0.757, "400 K": 0.838, "500 K": 0.885, "600 K": 0.915}, "notes_on_the_results": {"cautions": ["In cell 2, some interpolated modes away from Γ are imaginary, and are left out."]}}, "minimum_thermal_conductivity": {"method": "Cahill and Pohl's formula, for comparison, with the speeds of sound from Voigt's averages of VASP's r²SCAN+rVV10 elastic constants. For those a learned potential proposed how the ions follow a strain.", "known_error": "For about 75 oxides and nitrides, the value at 300 K was a median 1.0 times the measured one, and 0.7 to 1.6 for eight in ten. Such cells' Young's moduli average about a fifth under the measured ones, so the speeds are probably a tenth low.", "longitudinal_and_transverse_speeds_km_per_s": [4.64, 2.57], "at_300_k_w_per_m_k": 0.9, "at_high_temperature_w_per_m_k": 0.99}, "thermodynamics": {"method": "Our harmonic sums over the same r²SCAN+rVV10 modes of our DFT code, at constant volume.", "known_error": "They weren't checked against measurements. They leave out anharmonicity, expansion, the glass transition and the configurational entropy.", "heat_capacity_j_per_g_k": {"100 K": 0.144, "150 K": 0.221, "200 K": 0.282, "250 K": 0.33, "300 K": 0.367, "400 K": 0.416, "500 K": 0.445, "600 K": 0.464}, "vibrational_entropy_at_300_k_j_per_k_and_mole_of_atoms": 18.2, "zero_point_energy_mev_per_atom": 76.4}, "vibrations": {"method": "Our sums over the same harmonic r²SCAN+rVV10 modes and Allen–Feldman diffusivities of our DFT code, with the cells pooled. A participation ratio is 1 where all atoms share a mode's energy equally.", "known_error": "They weren't checked against measurements. In four cells of various glasses, VASP's wavenumbers agreed within about 5 cm⁻¹ (root mean square). So small a cell describes the lowest band poorly, and overstates a localised mode's participation ratio.", "columns": ["per cent of the modes", "their mean diffusivity in mm²/s", "per cent of the conductivity at 300 K", "their mean participation ratio at Γ", "per cent of the infrared intensity at Γ, by the Born charges of every cell"], "by_wavenumber_per_cm": {"0 to 100": [8.5, 0.549, 19.6, 0.21, 0.7], "100 to 200": [15.5, 0.365, 23.0, 0.33, 3.2], "200 to 300": [16.0, 0.328, 19.8, 0.41, 10.6], "300 to 400": [14.2, 0.293, 14.2, 0.4, 14.1], "400 to 500": [11.9, 0.24, 8.4, 0.31, 13.9], "500 to 600": [10.2, 0.216, 5.4, 0.26, 17.9], "600 to 700": [8.2, 0.257, 4.2, 0.23, 18.3], "700 to 800": [6.2, 0.298, 2.9, 0.23, 11.2], "800 to 900": [5.2, 0.286, 1.9, 0.2, 5.9], "900 to 1000": [3.6, 0.172, 0.6, 0.1, 3.5], "1000 to 1100": [0.6, 0.061, 0.0, 0.03, 0.6]}}, "dielectric_response": {"method": "Perturbation theory in r²SCAN+rVV10 by our DFT code, on a shifted 2×2×2 mesh, with the ions' part from the harmonic modes at Γ. One soft mode can dominate that part in a cell, so these are medians over every cell.", "known_error": "These weren't themselves checked against measurements. In 356 oxide cells both constants were a median 2% above those of a method in VASP, whose static constant erred by about 25% against measured oxides. That one was 1.6 to 1.8 times too high for five of nine films with much La or Zr, and only 0.4 to 0.6 of the four highest measured constants, those of Nb₂O₅, SrTa₂O₆, LaLuO₃ and a bismuth borate.", "electronic_dielectric_constant": 3.94, "static_dielectric_constant": 15.6, "mean_born_charges_e": {"Al": 3.17, "O": -2.3, "Ta": 5.68, "Zr": 5.08}}, "run_times": ["r²SCAN+rVV10 relaxation, perturbation theory with a field and Allen–Feldman sums in our DFT code, 6 runs (96 to 100 atoms): 459 to 636 s each on 16 vCPUs (AMD EPYC)."]}